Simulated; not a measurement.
{"formula": "BaCd2As2", "space_group": "P-3m1", "property": "point defect", "of": {"defect": "As vacancy"}, "method": {"name": "DD-RSH-CAM supercell at one k-point, with the atoms held where r²SCAN+rVV10 left them after a search in PBEsol, and corrected for its size", "program": "VASP 6.6.1, with our DFT code for the band gap and the permittivities, and pydefect 0.10.1 for the correction", "known_error": "Seven anion vacancies' levels were 0.2 eV from measured ones on average."}, "notes": ["Charges from +3 to +1 were calculated, in a supercell of 50 atoms whose images lie 11.0 Å apart. There, at one mean-value k-point, away from Γ, VASP relaxed six defect structures with PBEsol, and then, with r²SCAN+rVV10, the best at each charge that the defect held. A relaxation stops, often at its first step in the second functional, once it is predicted to gain under 4 meV more in the first or 8 meV in the second, and that gain is counted. One that runs out of steps may have up to 50 meV left. The size correction (after Kumagai and Oba) uses a static permittivity of 19 to 23 by axis.", "A shallow level's depth isn't the hybrid's own, since the model takes its mass and permittivity from the study in r²SCAN."], "caution": "Some of these results are doubtful; see the notes after them.", "structure": {"cell": {"a": 4.521, "c": 7.688}, "sites": [["Ba", "1a", 0, 0, 0], ["Cd", "2d", "1/3", "2/3", 0.3708], ["As", "2d", "1/3", "2/3", 0.7367]], "relaxed_in": "r²SCAN+rVV10", "starting_structure": "a calculated one from the Materials Project"}, "values": {"host_band_gap_eV": 1.04, "stable_charges": [1, 0], "further_charges_may_be_stable": true, "transition_levels": [{"charges": "+1/0", "above_valence_band_eV": 1.04, "below_conduction_band_eV": 0.0, "kind": "shallow donor"}]}, "ground_state": {"method": "r²SCAN+rVV10", "program": "our DFT code", "energy_above_hull_meV_per_atom": 0, "magnetic_order": "none"}, "notes_on_the_results": {"notes": ["VASP then ran DD-RSH-CAM on two of the defect's structures and on the perfect cell, with the atoms held. Those are the states that were stable in r²SCAN or might become so, and the hybrid hasn't tested any other charge. The valence-band top is the perfect cell's highest level, moved by r²SCAN's step from its k-point to the true top, and the gap of 1.0 eV is DD-RSH-CAM's by our DFT code. DD-RSH-CAM's share of exact exchange falls from 100% at short range to 8% at long range, which is the inverse of the crystal's electronic permittivity, and is half way between at 0.4 Å.", "As the Fermi level rises through the gap, the defect's charge goes from +1 to 0. (+1/0) is shallow: no supercell had that charge, and a hydrogen-like model with a calculated band mass of 0.12 free-electron masses binds it by under 0.01 eV. No negative state was found to be stable in the gap.", "Counting from the valence-band top, the study from r²SCAN+rVV10's energies, in HSE06's gap of 1.0 eV, has (+1/0) shallow, under 0.01 eV from the conduction-band bottom by a hydrogen-like model.", "At a charge of +1, its 4 nearest Cd (at first 2.74 to 2.81 Å away) move by up to 0.4 Å inwards, and its 3 nearest Ba (at first 3.30 Å away) move about 0.05 Å outwards.", "No run was made at a charge of 0, so a deeper state there isn't ruled out. No run was made at a negative charge, since the search stops where PBEsol shows no level of the defect's own for more electrons, so such a state isn't ruled out.", "The remaining notes are on the crystal's structure and ground state.", "Learned potentials relaxed some other structures of this formula and put them higher, and DFT didn't calculate them, so one may still be lower.", "At its size, the gap in r²SCAN+rVV10 is typically 20 to 40% too narrow, by our tests, and can be under half the real one."]}, "run_times": {"this_property": ["Our DFT code, r²SCAN DFPT permittivity and Born charges with their ground state (5 atoms, 320 k-points, 845-point k-mesh for the density and further k-points of its own for the field's response): 3.6 min on 4 vCPUs (Intel Xeon Platinum 8259CL).", "Our DFT code, RPA@r²SCAN dielectric matrix at one q-point with its ground state (5 atoms, 4 k-points, 1,221 empty bands, 150 eV screening cutoff): 11 s on 16 vCPUs (Intel Xeon).", "Our DFT code, DD-RSH-CAM single point (5 atoms, 144 k-points): 42 s on 16 vCPUs (Intel Xeon).", "Our DFT code, DD-RSH-CAM's screened stand-in single point with band energies (5 atoms, 144 k-points, bands at 2 k-points): 62 s on 16 vCPUs (Intel Xeon).", "Our DFT code, r²SCAN single point, 2 runs (5 atoms): 4 s (75 k-points) and 6 s (320 k-points) on 4 vCPUs (AMD EPYC).", "Our DFT code, r²SCAN single point with band energies, 5 runs (5 atoms, 196 k-points): from 5 s (bands at 6 k-points) to 11 s (bands at 118 k-points) on 4 vCPUs (AMD EPYC), summing to 35 s.", "Our DFT code, HSE06 single point with band energies (5 atoms, 144 k-points, bands at 1 k-point): 22 s on 16 vCPUs (AMD EPYC).", "Our DFT code, r²SCAN single point with band energies (5 atoms, 196 k-points, bands at 4 k-points): 13 s on 4 vCPUs (Intel Xeon).", "Our DFT code, r²SCAN DFPT Γ-point phonons, permittivity and Born charges with their ground state (5 atoms, 320 k-points, 845-point k-mesh for the density and further k-points of its own for the field's response): 42 s on 16 vCPUs (AMD EPYC).", "pydefect, finite-size charge corrections, 11 runs: 2 to 3 s each on 4 vCPUs, summing to 27 s.", "Its runs, timed or not, include those on the perfect crystal, and the semilocal search for the defect's structures."]}}